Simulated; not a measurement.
{"defect": "La in place of Si", "place": "1.7 Å into the amorphous SiO₂ from interface 1, strained Si₀.₇₅Ge₀.₂₅(001) under SiO₂", "stack": "SiO₂ on strained Si₀.₇₅Ge₀.₂₅(001)", "series": ["an impurity on one Si site of amorphous SiO₂ (at atom Si131) in a stack of SiO₂ on strained Si₀.₇₅Ge₀.₂₅(001), by its element"], "model": "The clean cell has 208 atoms and is 10.9 × 10.9 Å in the plane. It repeats 18 Å of Si₀.₇₅Ge₀.₂₅ and 12 Å of amorphous SiO₂, with no vacuum. In the plane the Si₀.₇₅Ge₀.₂₅ has r²SCAN's lattice constant of Si (a = 5.444 Å). The alloy is ordered, but its atoms that bond to the film's anions are all Si, and so are those that bear H. Its band edges are those of a 16-atom cell of another order, which in r²SCAN lay within 0.06 eV (about 10% of the gap) of the mean of six random 64-atom ones. The film is one small, fully bonded network of about 2.2 g/cm³, which stands in for the glass. The channel's atoms with one, two and three bonds to O number 2, 5 and 2 at interface 1, and 2, 5 and 0 at interface 2. The cell has the bonds of a model of SiO₂ on Si(001). That is one of 48 networks that were annealed by switching bonds under a model of springs, with six H atoms on chosen sorts of site. The learned potential PET-MAD relaxed the lowest, and r²SCAN chose among eight for a low energy, a clean gap, a small field in the channel and a usual density. The cell was aged until 47 anneals and pushes with PET-MAD proposed nothing that r²SCAN put 0.01 eV lower. r²SCAN then relaxed its atoms and its period. A real interface has many local structures, and this is only one. The disorder of so small a cell leaves a built-in field of about 0.5 V/nm in the film, in HSE06, which shifts its levels with depth. The alloy's order has two planes of pure Si and two of half Ge in turn, which a trend with depth will follow. The three planes beside interface 2 have no Ge.", "method": "Plane-wave PAW DFT in our DFT code, with waves that fade out about a cutoff of 510 eV and end at 561, the one k-point (¼, ¼, ¼) and 0.01 eV of Gaussian smearing. The meta-GGA r²SCAN and the screened hybrid HSE06 each relaxed all the atoms, at a fixed lattice. The learned potential PET-MAD, which knows no charge, relaxed 48 starts near this site and proposed 18 forms. Rough neutral single points, and then the relaxed states' orbitals, suggested which charges could be stable with the Fermi level between about -1.6 and 2.5 eV on HSE06's scale below. No charge past ±4 was tried, nor past ±2 in a cell that differs from the clean one only by an O atom or an added H. r²SCAN relaxed the likeliest forms, and some that were built by rule, with the charge 0 or −1. In each charge that it held, it also relaxed any new form among the lowest two that another learned potential found from those forms and 32 or more distortions. That search had two rounds, whose starts and forms are counted together, repeats included. The second had more and other distortions, and handed up to twice as many forms to r²SCAN. HSE06 relaxed the lowest of them and further starts, with the charge 0 or −1. Each charge's lowest state was then solved again, in every functional, with a free spin and a search for lower electronic states. A charge counts only if it stays at the defect. Its periodic images are removed by this study's own solution of Komsa and Pasquarello's model, with a Gaussian charge and a fitted dipole between layers of calculated permittivity, lined up at the far atoms. As a check, HSE06 relaxed each state again in a cell of twice the area, without that search. A layer's band edges are calculated apart, in the same functional on a k-mesh, and lined up by the potential at its inner atoms. They are the bulk material's, and lack a thin layer's confinement, though a monolayer's are those of the lone sheet. A crystal's have r²SCAN's shift from spin–orbit coupling, which nothing else has, and a glass's lie in the tails of its bands. No energy has vibrations or temperature.", "known_errors": "Against 10 measured levels of dangling bonds at Si and SiC under SiO₂, HSE06 was 0.58 eV off on average (28% of the gap). That failed our check, as it did no better between like cases than predicting no change. On Si its +1/0 levels were on average 0.31 eV too low (28%), and its 0/−1 levels 0.13 eV too high (12%). On SiC those of a C adatom over a second-layer C, which may not be the measured centre, were 2.01 eV too high (62%). Against 46 measured levels of main-group defects in bulk crystals, placed in the middle of such stacks' channels, HSE06 gave a value for 43, and was 0.13 eV off on average (7% of the gap). That missed our marks, but beat predicting no change between like cases. Against 24 measured levels of transition metals placed likewise, HSE06 was 0.18 eV off on average (13% of the gap). That passed our check. Against 9 measured levels in insulators, which are less surely assigned, HSE06 gave a value for 7, and was 0.54 eV off on average (8% of the insulator's calculated gap), mostly too low. That missed our marks, but beat predicting no change between like cases. Against 36 measured valence offsets at insulators, HSE06 was 0.73 eV off on average (36% of their size), mostly too low. That missed our marks, but beat predicting no change between like cases. HSE06's isotropic hyperfine couplings were a median of 22% from 9 measured ones. That missed our marks, but beat predicting no change between like cases. A 4×4 k-mesh moved r²SCAN's formation energies of seven defects by up to 0.03 eV (about 1%) in a stack on Si that is 12 Å wide, and a Si vacancy's by 0.18 eV (about 5%) in one of 11 Å. The search for forms had one round unless the method says two, and it can miss a lower one, above all in a glass. After one round, a harder search put some charge over 0.1 eV lower in r²SCAN in 18 of 70 random defects, by 0.55 eV on average (19% of those formation energies) and up to 1.3. After two, a third round did so in 8 of 50 others, by 0.47 eV on average (23% of those formation energies) and up to 1.0. A state with fewer than two unpaired electrons had our DFT code's light search for lower electronic states, and its standard one lowered none of 180 such states. In 139 defects, VASP's r²SCAN levels on the same structures differed by 0.02 eV on average (0.8% of the first layer's HSE06 gap).", "notes": ["None of the other charges that were tried gave HSE06 a deep level in that range. This cell can't show a shallow level.", "The defect may have further levels in its own layer's wider gap, since a charge whose orbital lies in the bands of Si₀.₇₅Ge₀.₂₅ can't be kept on it here."], "conventions": "Edges, levels and orbitals count from each functional's own valence edge of Si₀.₇₅Ge₀.₂₅, where that layer comes nearest to the defect. A formation energy has the Fermi level there, and exchanges atoms with double hcp La and Si. A solid element has its r²SCAN structure, a dense k-mesh, and no spin unless it's Cr, Mn, Fe, Co or Ni. A hybrid's energy for a metal is a doubtful zero, as the program often warned there of an unstable state, and its search lowered Co and Ni by 0.1 to 0.3 eV an atom. Atoms keep their numbers in the clean stack. The near atoms' places count from the defect's centre, with z across the layers. Each is at its periodic image nearest that, so a bond may cross the cell's edge. An IAO charge is an atom's charge in our DFT code's intrinsic atomic orbitals.", "the_site_in_the_clean_stack_in_HSE06": {"atoms": [{"atom": "Si131", "bonds_angstrom": ["O 1.610", "O 1.615", "O 1.623", "O 1.629"], "bond_angles_degrees": [106.8, 107.3, 109.0, 110.2, 111.5, 112.0], "iao_charge": 1.83}]}, "band_edges_eV": {"HSE06": {"Si₀.₇₅Ge₀.₂₅": {"valence": 0.0, "conduction": 0.91}, "amorphous SiO₂": {"valence": -3.85, "conduction": 3.63}}, "HISS": {"Si₀.₇₅Ge₀.₂₅": {"valence": 0.0, "conduction": 1.17}, "amorphous SiO₂": {"valence": -4.37, "conduction": 4.18}}, "TASK": {"Si₀.₇₅Ge₀.₂₅": {"valence": 0.0, "conduction": 0.84}, "amorphous SiO₂": {"valence": -3.66, "conduction": 4.83}}, "r²SCAN": {"Si₀.₇₅Ge₀.₂₅": {"valence": 0.0, "conduction": 0.57}, "amorphous SiO₂": {"valence": -3.24, "conduction": 3.12}}, "G₀W₀ from HSE06, in the bulk crystal, on HSE06's scale, with no like correction to the defect's levels": {"known_error": "G₀W₀'s edges aren't shown to be better than the hybrids'. It has no vertex terms or vibrations, its gap of Si is 1.41 eV, or 26% over the 1.12 measured at room temperature, and a start from r²SCAN made seven crystals' gaps 6 to 15% narrower.", "Si₀.₇₅Ge₀.₂₅": {"valence": -0.55, "conduction": 0.63}}}, "lowest held charges as the Fermi level rises through the gap of Si₀.₇₅Ge₀.₂₅": {"HSE06": ["−1"], "HISS": ["−1"], "TASK": ["−1"], "r²SCAN": ["−1"]}, "charge_states": [{"charge": "−1", "formation_energy_eV": {"HSE06": 0.36, "HISS": 0.71, "r²SCAN": 0.02}, "in_HSE06": {"net_spin_moment_mu_B": 0, "atoms": [{"atom": "La209", "bonds_angstrom": {"O190": 2.181, "O204": 2.22, "O196": 2.238, "O191": 2.256}, "bond_angles_degrees": [91.0, 96.6, 101.3, 106.3, 109.2, 139.7], "iao_charge": 1.25}], "new_bonds_angstrom": {"O190–La209": 2.18, "O191–La209": 2.26, "O196–La209": 2.24, "O204–La209": 2.22}, "largest_move_of_a_host_atom_angstrom": {"within 5 Å": 1.1, "beyond": 0.55}, "included_correction_for_periodic_images_eV": 0.02, "near_atoms_angstrom": {"La209": [0.0, 0.0, 0.0], "O190": [1.68, -0.04, -1.39], "O204": [0.67, 1.18, 1.76], "O196": [-1.02, 1.57, -1.22], "O191": [-1.42, -1.68, -0.5], "O166": [1.55, -2.17, 2.0], "Si99": [1.96, -0.91, -2.68], "Si125": [-2.97, -1.74, -0.3], "Si134": [0.17, 2.47, 2.49], "O201": [-3.22, -1.32, 1.29], "Si104": [-1.57, 2.21, -2.56], "O183": [3.14, -0.04, 2.1], "O179": [-1.47, 2.55, 2.4], "Si126": [2.32, -1.1, 2.96], "H109": [-1.39, -3.73, -1.33], "O208": [3.05, -2.03, -2.23], "O147": [1.44, -0.35, 4.06]}}, "change of HSE06's formation energy in a cell of twice the area, eV": 0.06, "higher_forms_without_the_electronic_search": {"r²SCAN": [{"eV_higher": 0.43, "net_spin_moment_mu_B": 0, "new_bonds_angstrom": {"Si102–O191": 1.95, "O190–La209": 2.15, "O191–La209": 2.63, "O196–La209": 2.22, "O201–La209": 3.0, "O204–La209": 2.22}}, {"eV_higher": 1.03, "net_spin_moment_mu_B": 0, "new_bonds_angstrom": {"Si92–O190": 1.65, "Si99–O191": 1.58, "Si125–La209": 2.96, "O191–La209": 2.2, "O196–La209": 2.21, "O201–La209": 2.97, "O204–La209": 2.23}, "broken_bonds_angstrom": {"Si92–Si99": 2.98, "Ge103–Si125": 2.81, "Si125–O191": 3.6}}, {"eV_higher": 1.32, "net_spin_moment_mu_B": 0, "new_bonds_angstrom": {"Si92–O190": 1.67, "Si99–La209": 2.87, "O190–La209": 2.9, "O191–La209": 2.22, "O196–La209": 2.21, "O204–La209": 2.21}, "broken_bonds_angstrom": {"Si92–Si99": 3.04}}]}}], "to_add_to_HSE06's_formation_energies_eV": {"with Si from amorphous SiO₂ that is in equilibrium with the element O": -8.58}, "charges_tried_and_not_held": {"HSE06": {"0": "a hole lay in the stack's own filled states, wholly or in part"}, "r²SCAN": {"0": "a hole lay in the stack's own filled states, wholly or in part"}}, "agreement_of_the_functionals": {"formation_energies_of_one_sign": "1 of 1"}, "run_times": ["r²SCAN relaxation in our DFT code (208 atoms): 37 s on 16 vCPUs (AMD EPYC).", "search of the defect's forms with the learned potential PET-MAD, 2 runs (208 atoms): 249 to 257 s each on 16 vCPUs (AMD EPYC).", "r²SCAN single point with a search for lower states in our DFT code (208 atoms): 97 s on 16 vCPUs (AMD EPYC).", "r²SCAN rough single points on the proposed forms in our DFT code, 3 runs (208 atoms): 20 to 76 s each on 16 vCPUs (AMD EPYC).", "r²SCAN relaxation in our DFT code, 11 runs (208 atoms): 13 to 24 s each on one H100.", "relaxations with a learned potential, and not DFT, 2 runs (208 atoms): 7 to 13 s each on one shared H100.", "r²SCAN single point with a search for lower states in our DFT code (208 atoms): 11 s on one H100.", "HSE06 relaxation in our DFT code (208 atoms): 221 s on 16 vCPUs (AMD EPYC).", "HSE06 single point with a search for lower states in our DFT code, 2 runs (208 atoms): 30 to 34 s each on one H100.", "HSE06 relaxation in our DFT code, 3 runs (208 to 416 atoms): 17 to 39 s each on one H100.", "HISS single point with a search for lower states in our DFT code (208 atoms): 45 s on one H100.", "HISS single point with a search for lower states in our DFT code (208 atoms): 58 s on one H200.", "TASK single point with a search for lower states in our DFT code (208 atoms): 12 s on one H100.", "TASK single point with a search for lower states in our DFT code (208 atoms): 91 s on 16 vCPUs (AMD EPYC).", "HSE06 relaxation in our DFT code (416 atoms): 40 s on one H200."]}